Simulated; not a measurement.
{"formula": "NaBaNdGe3O9", "space_group": "P2_12_12_1", "property": "electric field gradients and quadrupole couplings", "method": {"name": "r²SCAN", "program": "our DFT code", "known_error": "In our tests on 74 crystals, 83 quadrupole couplings of various elements lay typically 10% from the measured ones, and within 25% four times in five, though small ones can be far off."}, "notes": ["The gradients are for atoms at rest. Vzz is the tensor's principal value of largest size. A coupling is the size of eQVzz/h, for the isotope's tabulated quadrupole moment Q (Stone, IAEA, INDC(NDS)-0833, 2021). A site's number counts its element's sites in the structure's order.", "Any hyperfine field from the 4f moments of Nd is left out.", "The remaining notes are on the crystal's structure and ground state.", "Nd is calculated as trivalent, with its 4f electrons held in the core, so their moment and levels are left out. Its PAW file is pslibrary's, regenerated with an added f projector that was set by agreement with VASP.", "The gap in r²SCAN is usually too narrow, but the 4f levels that are left out, above all Pr's and Tb's, can really lie inside a wide gap, and make the real one narrower still."], "caution": "Some of these results are doubtful; see the notes after them.", "values": {"sites": {"Na": {"Vzz_1e21_V_per_m2": -0.96, "asymmetry": 0.77, "Vzz_axis": "at 23° to its shortest bond (to O)", "isotope": "23Na", "quadrupole_coupling_size_MHz": 2.4, "highest_NQR_line_MHz": 1.31}, "Ba": {"Vzz_1e21_V_per_m2": -11.5, "asymmetry": 0.64, "isotope": "137Ba", "quadrupole_coupling_size_MHz": 65.5, "highest_NQR_line_MHz": 34.9}, "Nd": {"Vzz_1e21_V_per_m2": null}, "Ge1": {"Vzz_1e21_V_per_m2": -11.5, "asymmetry": 0.64, "isotope": "73Ge", "quadrupole_coupling_size_MHz": 54.6, "highest_NQR_line_MHz": 8.79}, "Ge2": {"Vzz_1e21_V_per_m2": -10.1, "asymmetry": 0.84, "isotope": "73Ge", "quadrupole_coupling_size_MHz": 47.8, "highest_NQR_line_MHz": 7.49}, "Ge3": {"Vzz_1e21_V_per_m2": 9.42, "asymmetry": 0.85, "isotope": "73Ge", "quadrupole_coupling_size_MHz": 44.6, "highest_NQR_line_MHz": 6.98}, "O1": {"Vzz_1e21_V_per_m2": 9.32, "asymmetry": 0.14, "isotope": "17O", "quadrupole_coupling_size_MHz": 5.77, "highest_NQR_line_MHz": 1.72}, "O2": {"Vzz_1e21_V_per_m2": 9.33, "asymmetry": 0.11, "isotope": "17O", "quadrupole_coupling_size_MHz": 5.78, "highest_NQR_line_MHz": 1.73}, "O3": {"Vzz_1e21_V_per_m2": 10.0, "asymmetry": 0.76, "isotope": "17O", "quadrupole_coupling_size_MHz": 6.2, "highest_NQR_line_MHz": 1.71}, "O4": {"Vzz_1e21_V_per_m2": 9.25, "asymmetry": 0.87, "isotope": "17O", "quadrupole_coupling_size_MHz": 5.73, "highest_NQR_line_MHz": 1.55}, "O5": {"Vzz_1e21_V_per_m2": 9.15, "asymmetry": 0.73, "isotope": "17O", "quadrupole_coupling_size_MHz": 5.66, "highest_NQR_line_MHz": 1.57}, "O6": {"Vzz_1e21_V_per_m2": 9.78, "asymmetry": 0.09, "isotope": "17O", "quadrupole_coupling_size_MHz": 6.05, "highest_NQR_line_MHz": 1.81}, "O7": {"Vzz_1e21_V_per_m2": 9.32, "asymmetry": 0.06, "isotope": "17O", "quadrupole_coupling_size_MHz": 5.77, "highest_NQR_line_MHz": 1.73}, "O8": {"Vzz_1e21_V_per_m2": 9.49, "asymmetry": 0.16, "isotope": "17O", "quadrupole_coupling_size_MHz": 5.87, "highest_NQR_line_MHz": 1.75}, "O9": {"Vzz_1e21_V_per_m2": 9.24, "asymmetry": 0.08, "isotope": "17O", "quadrupole_coupling_size_MHz": 5.72, "highest_NQR_line_MHz": 1.71}}}, "structure": {"cell": {"a": 5.876, "b": 11.685, "c": 12.93}, "sites": [["Na", "4a", 0.0664, 0.2187, 0.3858], ["Ba", "4a", 0.107, 0.8845, 0.4184], ["Nd", "4a", 0.1214, 0.5339, 0.3579], ["Ge", "4a", 0.0985, 0.1418, 0.6375], ["Ge", "4a", 0.1023, 0.4124, 0.6163], ["Ge", "4a", 0.1107, 0.7958, 0.6889], ["O", "4a", 0.0031, 0.5114, 0.53], ["O", "4a", 0.0352, 0.5399, 0.9365], ["O", "4a", 0.1117, 0.2712, 0.5606], ["O", "4a", 0.1166, 0.667, 0.7651], ["O", "4a", 0.1195, 0.9024, 0.7888], ["O", "4a", 0.1318, 0.8793, 0.1867], ["O", "4a", 0.1391, 0.5629, 0.1758], ["O", "4a", 0.1356, 0.3023, 0.8829], ["O", "4a", 0.142, 0.1886, 0.1193]], "relaxed_in": "r²SCAN", "starting_structure": "a measured one from the Crystallography Open Database"}, "ground_state": {"method": "r²SCAN", "program": "our DFT code", "energy_above_hull_meV_per_atom": 0, "magnetic_order_without_4f_moments": "none"}, "notes_on_the_results": {"notes": ["In 10²¹ V/m², Vzz comes out as +12.3 (asymmetry 0.62) at Nd. That isn't given as a value, since the 4f electrons are frozen as a round shell, which leaves out their own gradient.", "Where the asymmetry is near 1, Vzz's sign and axis say little."]}, "run_times": {"this_property": ["Our DFT code, r²SCAN single point with electric field gradients (60 atoms, 60 k-points): 1.8 min on 16 vCPUs (Intel Xeon)."]}}